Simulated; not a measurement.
{"formula": "Ba3Bi6MgSe13", "space_group": "P2_1/m", "property": "orbital make-up of the electronic states", "method": {"name": "r²SCAN+rVV10, with Löwdin's projections of the states", "program": "our DFT code", "known_error": "In our tests on 61 crystals, our DFT code and VASP agreed within 0.05 eV on a centre and 1 point on a share nine times in ten, but another choice of orbitals often changes a share by 10 to 60% of itself, and typically moves a centre by 0.1 eV, or by 0.3 for an early metal's d and 0.7 for a metal's p."}, "notes": ["Our DFT code projects the states on free atoms' orbitals, made orthogonal by Löwdin's method, and our own script averages over energy, so counts and shares are approximate.", "A shell's centre is the mean energy of the middle 80% of its filled states, over all its element's atoms, and its marks are the means around their 10% and 90% points. Its count includes its share of the bonds, so a formally empty shell has one too.", "Energies are from the valence-band top, and states are counted down to −17 eV. A shell may have gaps between its marks, so its centre is a mean and needn't be a level. Weight in a distant band can pull a mark far out, and the centre too.", "The shares of the highest filled and the lowest empty state are means over any states that are degenerate with them. Those within 0.3 eV can differ, since a flatter band nearby can outweigh that state.", "The rest of the states lies in shells that aren't named, such as most elements' outer s, or in no orbital, as between the atoms. Most metals' empty p shells aren't projected on, so their neighbours' counts and shares take in part of that weight.", "The empty d shell of Ba is projected on for the shares, and not for the counts.", "The d shell of Ba is wide enough to take in part of the neighbours' states, so its weight in the filled states can be too high.", "These states are calculated without spin–orbit coupling, which would split Ba 5p, Bi 6p and Se 4p, and could mix or swap the make-up of the band edges.", "The remaining notes are on the crystal's structure and ground state.", "The ground state's band edges weren't searched for again with spin–orbit coupling, so its gap with that may be too wide. The ground state's two gaps alone don't show whether spin–orbit coupling has inverted the bands.", "Without spin–orbit coupling, the gap in r²SCAN+rVV10 of a compound of Pb, Bi or Po can be far wider than the real one, as it is in PbTe and Bi₂Te₃.", "With spin–orbit coupling a gap in r²SCAN+rVV10 is usually too narrow, unless the bands are inverted, so it needn't be nearer the real one than the gap without."], "structure": {"cell": {"a": 17.207, "b": 4.238, "c": 18.383, "beta": 90.5}, "sites": [["Ba", "2e", 0.0178, 0.25, 0.3429], ["Ba", "2e", 0.2428, 0.25, 0.1759], ["Ba", "2e", 0.745, 0.25, 0.2666], ["Bi", "2e", 0.175, 0.25, 0.5239], ["Bi", "2e", 0.4017, 0.25, 0.9711], ["Bi", "2e", 0.4214, 0.25, 0.5793], ["Bi", "2e", 0.6678, 0.25, 0.6214], ["Bi", "2e", 0.8099, 0.25, 0.0438], ["Bi", "2e", 0.9897, 0.25, 0.8825], ["Mg", "2e", 0.4867, 0.25, 0.2512], ["Se", "2e", 0.1073, 0.25, 0.0354], ["Se", "2e", 0.1287, 0.25, 0.6653], ["Se", "2e", 0.2263, 0.25, 0.3581], ["Se", "2e", 0.2685, 0.25, 0.874], ["Se", "2e", 0.407, 0.25, 0.7266], ["Se", "2e", 0.4612, 0.25, 0.4041], ["Se", "2e", 0.5134, 0.25, 0.1005], ["Se", "2e", 0.619, 0.25, 0.7623], ["Se", "2e", 0.6849, 0.25, 0.9463], ["Se", "2e", 0.6943, 0.25, 0.4435], ["Se", "2e", 0.891, 0.25, 0.7677], ["Se", "2e", 0.921, 0.25, 0.1757], ["Se", "2e", 0.9255, 0.25, 0.5149]], "relaxed_in": "r²SCAN+rVV10", "starting_structure": "a guess, made by putting other elements into another crystal's structure, and relaxing or resizing it with learned potentials"}, "values": {"filled_shells": {"Ba 5p": {"electrons_per_atom": 6.0, "centre_eV": -12.67, "lower_mark_eV": -13.4, "upper_mark_eV": -11.9}, "Bi 6s": {"electrons_per_atom": 2.0, "centre_eV": -10.37, "lower_mark_eV": -13.6, "upper_mark_eV": -3.9}, "Bi 6p": {"electrons_per_atom": 2.3, "centre_eV": null, "lower_mark_eV": null, "upper_mark_eV": -1.9}, "Se 4p": {"electrons_per_atom": 4.8, "centre_eV": -2.15, "lower_mark_eV": -4.5, "upper_mark_eV": -0.8}}, "shares_within_0.3_eV_of_the_valence_band_top_percent": {"Se 4p": 80, "Bi 6s": 9, "Bi 6p": 7, "Ba 5d": 1, "the rest": 3}, "shares_within_0.3_eV_of_the_conduction_band_bottom_percent": {"Bi 6p": 63, "Se 4p": 18, "Ba 5d": 2, "Bi 6s": 1, "the rest": 15}, "shares_of_the_highest_filled_state_percent": {"Se 4p": 77, "Bi 6s": 10, "Bi 6p": 8, "Ba 5d": 2, "the rest": 4}, "shares_of_the_lowest_empty_state_percent": {"Bi 6p": 68, "Se 4p": 11, "Ba 5d": 3, "Bi 6s": 1, "the rest": 17}}, "ground_state": {"method": "r²SCAN+rVV10", "program": "our DFT code", "energy_above_hull_meV_per_atom": 0, "magnetic_order": "none"}, "notes_on_the_results": {"notes": ["Part of Bi 6p lies far down, among the s bands, which pull its lower mark down to −11.0 eV, and can pull its centre too, which comes out at −3.96 eV, so neither is given as a value.", "The highest energy at which Ba 5p holds most of the states is −12.46 eV, with no empty range between that and the next filled states."]}, "run_times": {"this_property": ["Our DFT code, r²SCAN+rVV10 single point with density of states, 2 runs (46 atoms, 63 k-points, 156-point k-mesh for the density of states): 9.6 to 11 min each on 16 vCPUs (Intel Xeon).", "Of these, the runs added for the analysis of the shells (methods run: r²SCAN+rVV10) used 2.9 vCPU-hours.", "Of these, the runs added for the analysis of the band edges (methods run: r²SCAN+rVV10) used 2.6 vCPU-hours.", "A calculation may also rest on runs that weren't added for it."]}}